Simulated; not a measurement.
{"formula": "AgPd(IO3)3", "space_group": "P-1", "property": "relaxed structure and ground state", "method": {"name": "vdW-DF-cx", "program": "VASP 6.6.1", "in_general": "The crystal is relaxed with density functional theory in VASP, a plane-wave PAW code, using vdW-DF-cx, a nonlocal van der Waals functional, with spin. DFT starts from a learned potential's guess (PET-MAD or PET-OMat) where that lies near the starting structure, and from the starting structure too where the guess goes far. A few collinear magnetic orders are tried wherever a moment survives, and the relaxation keeps the starting symmetry unless such an order lowers it. All this is at 0 K, for perfectly ordered crystals, without zero-point energy, spin–orbit coupling or a Hubbard U. VASP gives the energies, forces and stresses, and our own optimiser moves the atoms and the cell, with the stress corrected for the finite cutoff."}, "values": {"volume_Å3_per_atom": 15.06, "density_g_per_cm3": 5.82, "formation_energy_eV_per_atom": -0.336, "band_gap_eV": 1.59, "least_direct_gap_eV": 1.63, "magnetic_order": "none"}, "structure": {"cell": {"a": 7.181, "b": 8.058, "c": 8.362, "alpha": 63.7, "beta": 76.55, "gamma": 82.79}, "sites": [["Ag", "2i", 0.3006, 0.1523, 0.1649], ["Pd", "1a", 0, 0, 0], ["Pd", "1b", 0, 0, 0.5], ["I", "2i", 0.2613, 0.644, 0.7635], ["I", "2i", 0.2806, 0.2107, 0.5989], ["I", "2i", 0.3034, 0.7042, 0.2163], ["O", "2i", 0.083, 0.2332, 0.7826], ["O", "2i", 0.1155, 0.8718, 0.7223], ["O", "2i", 0.112, 0.239, 0.4453], ["O", "2i", 0.214, 0.5644, 0.0079], ["O", "2i", 0.2804, 0.9312, 0.0108], ["O", "2i", 0.3206, 0.4559, 0.5072], ["O", "2i", 0.3423, 0.8238, 0.35], ["O", "2i", 0.4423, 0.3387, 0.8677], ["O", "2i", 0.4946, 0.7581, 0.6885]], "relaxed_in": "vdW-DF-cx", "starting_structure": "a measured one from the Crystallography Open Database", "before_relaxation": {"space_group": "P-1", "cell": {"a": 7.315, "b": 7.991, "c": 8.575, "alpha": 63.75, "beta": 76.59, "gamma": 82.27}, "sites": [["Ag", "2i", 0.3167, 0.1786, 0.1575], ["Pd", "1a", 0, 0, 0], ["Pd", "1b", 0, 0, 0.5], ["I", "2i", 0.2465, 0.644, 0.768], ["I", "2i", 0.2798, 0.2091, 0.603], ["I", "2i", 0.3058, 0.7156, 0.2144], ["O", "2i", 0.0791, 0.2238, 0.7721], ["O", "2i", 0.0894, 0.8586, 0.731], ["O", "2i", 0.1405, 0.2263, 0.4422], ["O", "2i", 0.2136, 0.5601, 0.0035], ["O", "2i", 0.2738, 0.9311, 0.0134], ["O", "2i", 0.3214, 0.4513, 0.5092], ["O", "2i", 0.325, 0.8335, 0.3455], ["O", "2i", 0.4461, 0.3266, 0.8576], ["O", "2i", 0.4625, 0.7641, 0.6871]]}}, "measured": ["Measured at 173 K: a = 7.315 Å, b = 7.991 Å, c = 8.575 Å, α = 63.75°, β = 76.59° and γ = 82.27° (Sun et al., Inorganic Chemistry, 2010; COD 4316839). The relaxed volume is 3.5% smaller. In the measured cell, the relaxed fractional coordinates put every atom within 0.24 Å of its measured place. One I atom's 3 nearest O in the measured crystal lie at a mean of 1.82 Å, and in the relaxed one the same atoms lie at a mean of 1.86 Å. Either the calculation or the measurement may be at fault, since published coordinates are often much less sure than the cell."], "notes_on_the_results": {"notes": ["Relaxed AgPd(IO₃)₃: space group P-1, 28 atoms in the primitive cell, 15.06 Å³ per atom, 5.82 g/cm³", "Neighbours: Ag has 6 O at 2.32 to 2.92 Å and 1 Pd at 2.97 Å [1 more O at 3.02 Å]. Pd1 has 6 O (2 at 1.99, 2 at 2.03 and 2 at 2.86 Å) [PdO₄ square]. Pd2 has 4 O at 2.00 Å and 2 Ag at 2.97 Å [PdO₄ square]. I1 has 3 O (1 at 1.81, 1 at 1.85 and 1 at 1.93 Å) [IO₃ trigonal pyramid]. I2 and I3 have 4 O (3 at 1.81 to 1.90 and 1 at 2.39 to 2.49 Å) [IO₃ trigonal pyramid]. O1 has 1 I at 1.89 Å and 1 Pd at 1.99 Å (I–O–Pd 116°). O2 has 1 I at 1.93 Å, 2 Pd at 2.00 and 2.86 Å and 1 Ag at 2.92 Å. O3 and O5 have 1 I at 1.89 to 1.90 Å, 1 Pd at 2.00 to 2.03 Å (I–O–Pd 110 to 113°) and 1 Ag at 2.65 to 2.75 Å. O4 has 1 I at 1.81 Å. O6 has 2 I at 1.81 and 2.39 Å (132° apart). O7 and O8 have 1 I at 1.85 Å and 1 Ag at 2.32 to 2.42 Å (I–O–Ag 106 to 119°). O9 has 2 I at 1.85 and 2.49 Å and 1 Ag at 2.46 Å.", "The strongest bonds, judged by their lengths, form a three-dimensional network, which would be layers without the I–O bonds of 2.39 Å or more.", "Formation energy: −0.336 eV per atom, from fcc Ag (space group Fm-3m), fcc Pd (space group Fm-3m), solid I₂ (space group Cmce) and O₂ molecules.", "Magnetism: no moments survive from a start with parallel spins.", "Band gap (vdW-DF-cx): 1.59 eV, indirect, from the zone-boundary point k = (0, 0.5, 0) to the zone-boundary point k = (0.5, 0, 0). The least direct gap is 1.63 eV, at the zone-boundary point k = (0.5, 0, 0). Here k is in the reciprocal axes of the conventional cell."]}, "run_times": {"this_calculation": ["The learned potential PET-MAD, first guess at the structure, which DFT may not use (28 atoms): 18 s on 4 vCPUs (Intel Xeon).", "VASP, vdW-DF-cx single point, 2 runs (28 atoms): 1.8 min (12 k-points, spin-polarised, light settings) and 4.3 min (60 k-points) on 32 vCPUs.", "The learned potential PET-OMat, finite-difference Hessian to precondition DFT's relaxation (28 atoms): 12 s on 4 vCPUs (Intel Xeon).", "VASP, vdW-DF-cx relaxation (28 atoms, 12 k-points, 7 steps): 9.4 min on 32 vCPUs (AMD EPYC).", "VASP, vdW-DF-cx single point with band energies (28 atoms, 36 k-points, bands at 213 k-points): 23 min on 32 vCPUs (AMD EPYC).", "Together these used 21 vCPU-hours."]}}